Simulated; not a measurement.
{"formula": "C30H22Cl4CuN8O4", "space_group": "P-1", "property": "effective masses", "method": {"name": "r²SCAN+rVV10 without spin–orbit coupling or phonons, as the bare bands' conductivity masses, averaged over each edge's carriers at 300 K", "program": "The DFT code and BoltzTraP2 26.3.1", "known_error": "We have no test on magnets or on bands as narrow as its electrons' and holes', whose masses depend strongly on the functional, and whose real carriers often hop as small polarons."}, "notes": ["A carrier's mass is the harmonic mean over directions.", "The distance to the next band is the least at one k-point, among the states within 0.1 eV of the edge.", "A density-of-states mass is that of one band with both spins which would hold as many carriers.", "The moments are held in their order, which a real crystal may have lost at 300 K. Another order, even of nearly the same energy, can halve or double a heavy mass.", "Values are capped at 50 mₑ. A heavier mass is only rough, and the interpolation's noise can make it far too light.", "Coordinates of k are in the reciprocal axes of the conventional cell.", "The remaining notes are on the crystal's structure and ground state.", "Without a U, the gap in r²SCAN+rVV10 of a compound with moments on an open d shell can be several times too narrow.", "r²SCAN+rVV10 can choose the wrong magnetic order, or give one to a crystal that really has none."], "caution": "Some of these results are doubtful; see the notes after them.", "structure": {"cell": {"a": 7.495, "b": 7.932, "c": 13.002, "alpha": 75.54, "beta": 89.95, "gamma": 74.61}, "sites": [["Cu", "1a", 0, 0, 0], ["C", "2i", 0.0294, 0.9948, 0.7045], ["C", "2i", 0.0459, 0.9071, 0.3969], ["C", "2i", 0.089, 0.0314, 0.214], ["C", "2i", 0.1447, 0.379, 0.3474], ["C", "2i", 0.1631, 0.622, 0.0863], ["C", "2i", 0.1816, 0.5919, 0.9812], ["C", "2i", 0.2375, 0.8416, 0.4181], ["C", "2i", 0.2388, 0.5119, 0.28], ["C", "2i", 0.2797, 0.9587, 0.2324], ["C", "2i", 0.3052, 0.4316, 0.9662], ["C", "2i", 0.3223, 0.3972, 0.8586], ["C", "2i", 0.3547, 0.8678, 0.3353], ["C", "2i", 0.4009, 0.338, 0.16], ["C", "2i", 0.4144, 0.3115, 0.0535], ["C", "2i", 0.4407, 0.837, 0.9567], ["O", "2i", 0.0586, 0.7624, 0.1042], ["O", "2i", 0.5028, 0.2387, 0.2371], ["N", "2i", 0.0133, 0.1324, 0.1092], ["N", "2i", 0.0867, 0.71, 0.8922], ["N", "2i", 0.2623, 0.489, 0.1712], ["N", "2i", 0.3182, 0.9577, 0.9638], ["H", "2i", 0.01, 0.391, 0.3101], ["H", "2i", 0.0434, 0.117, 0.5387], ["H", "2i", 0.1234, 0.4095, 0.4247], ["H", "2i", 0.1782, 0.9399, 0.7212], ["H", "2i", 0.1569, 0.6504, 0.2713], ["H", "2i", 0.2305, 0.2399, 0.3606], ["H", "2i", 0.2165, 0.3321, 0.8441], ["H", "2i", 0.302, 0.5223, 0.7962], ["H", "2i", 0.37, 0.9778, 0.1681], ["H", "2i", 0.3764, 0.494, 0.3156], ["H", "2i", 0.4562, 0.304, 0.8538], ["Cl", "2i", 0.3271, 0.7334, 0.5466], ["Cl", "2i", 0.4078, 0.2116, 0.6409]], "relaxed_in": "r²SCAN+rVV10", "starting_structure": "a measured one from the Crystallography Open Database"}, "values": {"electron_mass_mₑ": "over 50", "electron_masses_by_direction_mₑ": {"at 3° from [1−10]": "over 50", "along [110]": "over 50", "normal to the ab plane": "over 50"}, "electron_density_of_states_mass_mₑ": 11, "effective_density_of_conduction_states_at_300_K_per_cm3": 9.5e+20, "conduction_bottom_at": "zone-boundary point k = (0, 0.5, 0.5)", "distance_to_the_next_conduction_band_of_its_spin_eV": 0.51, "distance_to_the_conduction_bottom_of_the_other_spin_eV": 0.46, "hole_mass_mₑ": "over 50", "hole_masses_by_direction_mₑ": {"at 17° from [1−10]": 49, "at 13° from [110]": "over 50", "at 8° from the normal to the ab plane": "over 50"}, "hole_density_of_states_mass_mₑ": 9.0, "effective_density_of_valence_states_at_300_K_per_cm3": 6.8e+20, "valence_top_at": "zone-boundary point k = (0.5, 0.5, 0.5)", "distance_to_the_next_valence_band_of_its_spin_eV": 0.22, "distance_to_the_valence_top_of_the_other_spin_eV": 0.06}, "ground_state": {"method": "r²SCAN+rVV10", "program": "dft", "energy_above_hull_meV_per_atom": 329, "magnetic_order": "ferromagnetic", "kind_of_order_is_decided_in_this_method": false}, "notes_on_the_results": {"notes": ["Electrons, whose edge lies at the zone-boundary point k = (0, 0.5, 0.5): 130 mₑ at 3° from [1−10], 580 along [110] and 5600 normal to the ab plane, with a harmonic mean of 300. Their density-of-states mass, that of one band with both spins which would hold as many carriers as all their valleys do, is 11.3 mₑ. At the edge's own wavevector, the next band of its spin lies 0.71 eV higher. Among the states within 0.1 eV of the edge, that vertical distance falls to about 0.51 eV. The other spin's edge lies about 0.46 eV higher.", "Holes, whose edge lies at the zone-boundary point k = (0.5, 0.5, 0.5): 49.0 mₑ at 17° from [1−10], 200 at 13° from [110] and 310 at 8° from the normal to the ab plane, with a harmonic mean of 100. Their density-of-states mass, that of one band with both spins which would hold as many carriers as all their valleys do, is 9.03 mₑ. At the edge's own wavevector, the next band of its spin lies 0.22 eV lower. Among the states within 0.1 eV of the edge, that vertical distance is no smaller. The other spin's edge lies about 0.06 eV lower.", "The gap of these bands, 1.33 eV, is well under HSE06's, 2.57, but HSE06 can overstate the gaps of such compounds, so either may be the nearer.", "The remaining notes are on the crystal's structure and ground state.", "Its volume ends 7% smaller than in the measured structure from which it began. The calculation leaves out thermal and zero-point expansion.", "The magnetic order is undecided, since the lowest states are too close to rank with confidence. The spins lie 7.5 Å or more apart and hardly couple, so they would be paramagnetic at all but the lowest temperatures."]}, "run_times": {"this_property": ["r²SCAN+rVV10 single point with band energies, 5 runs (69 atoms, 72 k-points, spin-polarised): from 82 s (bands at 46 k-points) to 3.7 min (bands at 320 k-points) on 16 vCPUs (AMD EPYC), summing to 14 min.", "BoltzTraP2, band interpolation and Boltzmann transport (69 atoms, 6 bands, 489 irreducible k-points): 5 s on 4 vCPUs (Intel Xeon).", "Together these used 3.8 vCPU-hours."]}}